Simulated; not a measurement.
{"formula": "Ni5RuZn4", "space_group": "P4/mmm", "property": "optical response and colour of a metal", "method": {"name": "r²SCAN", "program": "dft", "known_error": "In our tests on 21 metals, its reflectance near 633 nm missed the measured one by 4 percentage points in the median, but by 19 to 28 in copper, TiN and AuAl₂, and in an earlier test by 38 in VN."}, "notes": ["The spectrum is that of independent particles, without local fields or spin–orbit coupling. The free electrons' damping isn't calculated, but taken as 0.1 eV. The transitions between bands are smeared by 0.1 eV, and their lifetimes, which would smooth peaks and dips, are left out.", "A reflectance is a flat surface's at normal incidence, and the colour is that of its mirror reflection in daylight. They and ε are means over polarisations. The film is free-standing and has that mean ε, and the sunlight is AM1.5G. The sphere is far smaller than the wavelength, and a value for a range is a mean over photon energy.", "These are the figures of the magnetic order that is given, and can change much with that order. The plasma energy and colour can be far off if the moments are false.", "The lowest plasmon is taken as the first energy at which ε₁ rises through zero with an ε₂ under 2, or under 5 if that zero is sharp. The strongest peak of energy loss can lie far higher. Over 8 eV ε₁ often grazes zero, so the plasmon can be many eV wide, and another zero could have counted. Its energy hasn't been tested against measurement."], "caution": "The crystal's structure or ground state is in some doubt; see the notes after the results.", "values": {"unscreened_plasma_energy_of_free_electrons_eV": 4.8, "least_unscreened_plasma_energy_over_polarisations_eV": 4.23, "polarisation_of_plasmon_and_onset": "across c", "lowest_plasmon_eV": 13.18, "interband_onset_eV": null, "reflectance_percent": {"450 nm": 58, "550 nm": 64, "633 nm": 65, "650 nm": 65}, "permittivity_at_633_nm": {"ε1": -10, "ε2": 23}, "interband_ε2": {"0.5 eV": 148, "0.75 eV": 57, "1 eV": 41, "1.25 eV": 32, "1.5 eV": 25, "2 eV": 21, "3 eV": 9.6, "5 eV": 7.4}, "plasmonic_quality_−ε1/ε2_at_633_nm": 0.46, "colour_CIELAB": {"L*": 84, "a*": -1, "b*": 6, "C*": 6}, "sunlight_absorbed_by_an_opaque_piece_percent": 32, "daylight_through_a_10_nm_film_percent": 23, "width_of_hyperbolic_range_eV": 0.0, "absorption_of_a_small_sphere_in_water_um2_per_um3": {"400 to 700 nm": 18, "700 to 1350 nm": 4.0}, "mean_interband_ε2_from_800_to_2500_nm": 51}, "structure": {"cell": {"a": 2.625, "c": 16.92}, "sites": [["Ni", "1a", 0, 0, 0], ["Ni", "2g", 0, 0, 0.1966], ["Ni", "2g", 0, 0, 0.3965], ["Ru", "1d", 0.5, 0.5, 0.5], ["Zn", "2h", 0.5, 0.5, 0.0983], ["Zn", "2h", 0.5, 0.5, 0.2953]], "relaxed_in": "r²SCAN", "starting_structure": "a calculated one from the Alexandria database"}, "ground_state": {"method": "r²SCAN", "program": "dft", "energy_above_hull_meV_per_atom": 43, "magnetic_order": "ferromagnetic", "kind_of_order_is_decided_in_this_method": false}, "notes_on_the_results": {"notes": ["The free electrons' plasma energy is 4.80 eV (5.1 across c and 4.2 along c). The plasmon is given for light polarised across c, where the crystal conducts best. That polarisation's ε₁ first rises through zero at 3.48 eV, but with an ε₂ of 9.0 that is too damped to count as a plasmon. The lowest zero that is sharp, or has little loss, is the plasmon at 13.18 eV.", "Up to 8 eV, the mean ε₂ of the transitions between bands has a local peak of 13 at 4.2 eV. For light polarised across c, the ε₂ of the transitions between bands is already over 1 at 0.3 eV, the lowest energy that is looked at, so no onset is given. A clear window, in which it stays under 1 just above the plasmon, is looked for only where the plasmon lies under 5 eV.", "At 633 nm, depending on the polarisation, it reflects 64% across c and 69% along c, a contrast of 5 points.", "The absorption of a small sphere of it in water has no strong, clear peak between 0.5 and 5 eV, but rises to 72 μm² per μm³ by 5 eV. The sphere's plasmon needs ε₁ near −3.5 and a small ε₂.", "From 3.49 eV to 4.17 eV, ε₁ is negative for one polarisation and positive for another. But to count as hyperbolic it has to be larger in size than ε₂ in both, and no such range is 0.05 eV wide. Within that stretch it comes nearest at 3.96 eV, where ε is 3.3 + 11i across c and −3.7 + 11i along c.", "The remaining notes are on the crystal's structure and ground state.", "The magnetic order is undecided, since the lowest states are too close to rank with confidence. DFT often gives a metal weak moments that the real one lacks, so this one's may not be real.", "The ground state leaves out spin–orbit coupling, which is strong on Ru, and can change or remove the moments, and with them the order and any gap."]}, "run_times": {"this_property": ["r²SCAN single point with independent-particle optics (10 atoms, 676 k-points, 338-point k-mesh for the optics, 148 bands, k·p interpolation between the k-points, spin-polarised): 5.3 min on 4 vCPUs (AMD EPYC)."]}}